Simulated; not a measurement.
{"formula": "Sr2Rh4Sn3As", "space_group": "P-4m2", "property": "Bader charges", "method": {"name": "r²SCAN, with Bader's analysis of the density", "program": "our DFT code", "known_error": "In our tests on over 100 crystals, our DFT code's and VASP's mean charges of an element differed by 0.01 e in the median, and by about 0.3 e at most, in perchlorates, where our DFT code's match a calculation with all the electrons."}, "notes": ["Sites are numbered by element in the order of the structure's list, and are given only where an element's atoms differ by 0.05 e or more.", "A Bader charge is not an oxidation state: in a salt it's usually smaller, and in an alloy it also counts how the atoms share the space.", "Our own script averages the atoms' charges, and gives any maximum of the density on a bond between two like atoms of a non-metal or metalloid to those atoms.", "Electrons between the atoms, as in an electride, count as an atom's unless the density has a maximum there.", "The values leave out spin–orbit coupling."], "structure": {"cell": {"a": 4.535, "c": 10.43}, "sites": [["Sr", "2g", 0, 0.5, 0.254], ["Rh", "1a", 0, 0, 0], ["Rh", "1b", 0.5, 0.5, 0], ["Rh", "2g", 0, 0.5, 0.617], ["Sn", "1c", 0.5, 0.5, 0.5], ["Sn", "2g", 0, 0.5, 0.871], ["As", "1d", 0, 0, 0.5]], "relaxed_in": "r²SCAN", "starting_structure": "a calculated one from the Alexandria database"}, "values": {"mean_charges_e": {"Sr": 1.42, "Rh": -0.83, "Sn": 0.28, "As": -0.38}, "charges_of_unlike_sites_e": {"Rh1": -0.78, "Rh2": -0.78, "Rh3": -0.87, "Sn1": 0.41, "Sn2": 0.22}, "mean_basin_volumes_Å3": {"Sr": 18.6, "Rh": 22.7, "Sn": 21.8, "As": 21.1}}, "ground_state": {"method": "r²SCAN", "program": "our DFT code", "energy_above_hull_meV_per_atom": 51, "magnetic_order": "none"}, "run_times": {"this_property": ["Our DFT code, r²SCAN single point with Bader charges (10 atoms, 432 k-points): 41 s on 4 vCPUs (AMD EPYC)."]}}